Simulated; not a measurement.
{"formula": "MnGa2Cl4", "space_group": "Pbam", "property": "magnetic ground state among collinear orders", "method": {"name": "r²SCAN+U+rVV10 (U = 1.7 eV on Mn)", "program": "dft", "known_error": "On oxides and halides with a U in our tests, it told rightly whether a magnet has a net moment or is an antiferromagnet in 158 of 184, missed measured ordered moments by 0.3 μB on average, and gave an order to 10 of 11 that really have none. Its competing phases and elements may have used any of our builds. Put on one zero, their energies agreed within 0.13 meV per atom in nine of ten, but about one magnetic run in fifty ended in another state."}, "notes": ["The moments are spins alone, and a site's is that within a sphere whose radius is about 0.4 of its atom's shortest bond.", "A label such as Cl2 counts that element's sites, in the structure's order.", "In our tests on five chlorides and bromides, the gap in r²SCAN with a U was up to 1.5 eV too narrow."], "caution": "Some of these results are doubtful; see the notes after them.", "structure": {"cell": {"a": 8.399, "b": 11.224, "c": 3.778}, "sites": [["Mn", "2a", 0, 0, 0], ["Ga", "4h", 0.1148, 0.3224, 0.5], ["Cl", "4g", 0.1468, 0.8061, 0], ["Cl", "4h", 0.177, 0.0792, 0.5]], "relaxed_in": "r²SCAN+U+rVV10 (U = 1.7 eV on Mn)", "starting_structure": "a calculated one from the Alexandria database"}, "values": {"magnetic_order": "antiferromagnetic", "kind_of_order_is_decided_in_this_method": true, "net_moment_μB_per_formula_unit": 0.0, "site_moments_μB": {"Mn": [4.47, -4.47], "Cl2": [0.05, -0.05]}, "list_of_orders": [{"order": "the ground state's order (spins opposed in none of the Mn–Mn pairs at 3.78 Å and all at 7.01 Å)", "energy_meV_per_magnetic_atom": -1.1}, {"order": "spins opposed in none of the Mn–Mn pairs at 3.78 Å and half at 7.01 Å", "energy_meV_per_magnetic_atom": -0.6}, {"order": "spins opposed in all of the Mn–Mn pairs at 3.78 Å and none at 7.01 Å", "energy_meV_per_magnetic_atom": -0.5}, {"order": "parallel spins", "energy_meV_per_magnetic_atom": 0}]}, "ground_state": {"method": "r²SCAN+U+rVV10", "program": "dft", "energy_above_hull_meV_per_atom": 104}, "notes_on_the_results": {"notes": ["By their coarse meshes of k-points, the list's energies can be several meV off.", "Spins are parallel out to 3.78 Å, and opposed in all of the Mn–Mn pairs at 7.01 Å and in none at 7.56 Å. The spins form alternating (010) layers, 5.6 Å apart.", "This is the lowest state found from six collinear starts. The list's distances and energies, per Mn, are from rougher runs with fewer k-points, on the structure relaxed from parallel spins. With the full k-points, and relaxed only where that promised a gain, this state lies 1.1 meV per Mn below parallel spins. Relaxing this order promised next to no gain, so its structure is the one to which the parallel start relaxed. The list leaves out further states, from +0.2 up."]}}